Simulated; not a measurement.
{"formula": "MnCuP", "space_group": "Pnma", "property": "magnetic moments under pressure", "method": {"name": "r²SCAN, from cells of slightly less and more volume with the shape and atoms relaxed, at 0 K", "program": "dft", "known_error": "In our tests of r²SCAN on three strongly magnetic metals, the net moment's fall with pressure was within 12% of the measured one in two of them, but three times too small in YFe₂, and in 29 crystals whose d ln m/d ln V was 1 or more, another meta-GGA found no magnetic order in half, and typically differed by a factor of two in the rest."}, "notes": ["r²SCAN can give V, Cr or Mn moments that are too large, or that the real metal lacks, and may then make it far too soft. In one test, on ten metals in which a third or more of the atoms were of those elements and had at least 1 μB, three bulk moduli were 24 to 43% below the measured ones, and the rest within 18%.", "The remaining notes are on the crystal's structure and ground state.", "r²SCAN can give a metal moments that are too large, or that the real one lacks, and can choose the wrong order.", "r²SCAN's large moments on Mn made several metals' volumes over 5% too large in our tests."], "caution": "The crystal's structure or ground state is in some doubt; see the notes after the results.", "values": {"log_moment_slope_with_log_volume": 0.58, "hydrostatic_bulk_modulus_GPa": 100}, "structure": {"cell": {"a": 6.244, "b": 3.691, "c": 7.007}, "sites": [["Mn", "4c", 0.0376, 0.25, 0.1705], ["Cu", "4c", 0.1268, 0.25, 0.5608], ["P", "4c", 0.246, 0.25, 0.8754]], "relaxed_in": "r²SCAN", "starting_structure": "a calculated one from the Materials Project"}, "ground_state": {"method": "r²SCAN", "program": "dft", "energy_above_hull_meV_per_atom": 7, "magnetic_order": "antiferromagnetic"}, "notes_on_the_results": {"notes": ["With 2% less and more volume (steps of 0.02 in ln V), and the shape and atoms relaxed, in the same magnetic order, the pressure changes by +2.07 and −1.94 GPa, which is a bulk modulus of 100 GPa. Each 1% of volume changes a by 0.41%, b by 0.37% and c by 0.22%.", "The integral of the spin density's size, which is 1.44 μB per atom, changes by −1.21% when squeezed and by +1.11% when stretched, so d ln m/d ln V is 0.58.", "The remaining notes are on the crystal's structure and ground state.", "The ground state's bands, in r²SCAN, touch or overlap only slightly, and that functional can close a real gap."]}, "run_times": {"this_property": ["r²SCAN relaxation in a fixed cell, 6 runs (12 atoms, 540 k-points, spin-polarised): from 30 s (1 step) to 71 s (4 steps) on 16 vCPUs (AMD EPYC), summing to 4.8 min."]}}